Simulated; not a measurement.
{"series": "GaN with n Zn on cation sites and n Hf on cation sites, in a cell of 48 formula units, as a film at +2% strain", "what_changes": "the number n", "about": "These values are gathered from the members' own records, and the series may have further members that aren't given here. A pair of members is compared in the methods that have both. The methods disagree on it if two put it in opposite orders, each by more than any stated margin, and it's otherwise too close to tell if one is within that margin. Signs are counted likewise. A percentage is null where the mean size is within the margin. Agreement between methods doesn't show that they're right.", "quantities": [{"quantity": "the wurtzite phase's gap, in eV", "methods_and_checks": ["DFT, from structures that the learned potential PET-MAD proposed. Each semilocal functional has its own relaxations, and any other method is a single point on those of r²SCAN+rVV10. A film is a bulk cell, strained from its own composition's stress-free wurtzite phase. The gap counts a defect's level. The nearest checks against measurements follow. The HSE06 gap, against AlScN, AlBN, AlYN and ZnMgO films: 12% off on 13 values (mark 10%); the changes are 39% off; 7 of 8 go the right way. This missed our marks."], "members": [{"member": "n = 0 (Ga48N48)", "r²SCAN+rVV10": 2.12, "r²SCAN": 2.11, "PBEsol": 1.66, "LDA": 1.9, "HSE06": 3.0, "G₀W₀@r²SCAN": 3.29}, {"member": "n = 4 (Ga40Zn4Hf4N48)", "r²SCAN+rVV10": 1.85, "r²SCAN": 1.85, "PBEsol": 1.42, "LDA": 1.63, "HSE06": 2.73}, {"member": "n = 8 (Ga32Zn8Hf8N48)", "r²SCAN+rVV10": 1.64, "r²SCAN": 1.65, "PBEsol": 1.24, "LDA": 1.41, "HSE06": 2.5}], "agreement": {"margin": 0.03, "all methods": {"on_each_member's_sign": {"agree": 3, "disagree": 0}, "on_each_pair's_order": {"agree": 3, "disagree": 0}}, "r²SCAN against r²SCAN+rVV10": {"on_each_member's_sign": {"agree": 3, "disagree": 0}, "on_each_pair's_order": {"agree": 3, "disagree": 0}, "mean_difference": 0.0, "mean_absolute_difference_as_percent_of_the_mean_size": 0.4, "mean_absolute_difference_in_changes_between_members_as_percent_of_their_mean_size": 4.2}, "PBEsol against r²SCAN+rVV10": {"on_each_member's_sign": {"agree": 3, "disagree": 0}, "on_each_pair's_order": {"agree": 3, "disagree": 0}, "mean_difference": -0.43, "mean_absolute_difference_as_percent_of_the_mean_size": 23.0, "mean_absolute_difference_in_changes_between_members_as_percent_of_their_mean_size": 12.5}, "LDA against r²SCAN+rVV10": {"on_each_member's_sign": {"agree": 3, "disagree": 0}, "on_each_pair's_order": {"agree": 3, "disagree": 0}, "mean_difference": -0.223, "mean_absolute_difference_as_percent_of_the_mean_size": 11.9, "mean_absolute_difference_in_changes_between_members_as_percent_of_their_mean_size": 2.1}, "HSE06 against r²SCAN+rVV10": {"on_each_member's_sign": {"agree": 3, "disagree": 0}, "on_each_pair's_order": {"agree": 3, "disagree": 0}, "mean_difference": 0.873, "mean_absolute_difference_as_percent_of_the_mean_size": 46.7, "mean_absolute_difference_in_changes_between_members_as_percent_of_their_mean_size": 4.2}}}, {"quantity": "the barrier to uniform reversal by the layered hexagonal structure, in meV per formula unit", "methods_and_checks": ["DFT, from structures that the learned potential PET-MAD proposed. Each semilocal functional has its own relaxations, and any other method is a single point on those of r²SCAN+rVV10. A film is a bulk cell, strained from its own composition's stress-free wurtzite phase. A barrier is its top over the starting state, so it leaves out the larger climb from any lower structure on the way. Barriers have no measured values. The nearest checks against measurements follow, for r²SCAN+rVV10. The steepest slope of a uniform reversal's energy against its polarisation, in stress-free cells, against alloy films' coercive fields: 4.0 times as large on 9 values (mark 50%). This missed our marks. In clamped AlScN it's 6 times. Films switch by nuclei and moving walls. That slope's relative changes, against those of coercive fields: the changes are 39% off; 12 of 14 go the right way. This met our marks."], "members": [{"member": "n = 0 (Ga48N48)", "r²SCAN+rVV10": 486.6, "r²SCAN": 486.4, "PBEsol": 464.2, "LDA": 485.2, "HSE06": 491.6, "RPA@r²SCAN": 494.3}, {"member": "n = 4 (Ga40Zn4Hf4N48)", "r²SCAN+rVV10": 359.8, "r²SCAN": 362.1, "PBEsol": 341.2, "LDA": 356.8, "HSE06": 368.6}, {"member": "n = 8 (Ga32Zn8Hf8N48)", "r²SCAN+rVV10": 284.7, "r²SCAN": 288.8, "PBEsol": 268.5, "LDA": 280.3, "HSE06": 296.6}], "agreement": {"margin": 2.0, "all methods": {"on_each_member's_sign": {"agree": 3, "disagree": 0}, "on_each_pair's_order": {"agree": 3, "disagree": 0}}, "r²SCAN against r²SCAN+rVV10": {"on_each_member's_sign": {"agree": 3, "disagree": 0}, "on_each_pair's_order": {"agree": 3, "disagree": 0}, "mean_difference": 2.07, "mean_absolute_difference_as_percent_of_the_mean_size": 0.6, "mean_absolute_difference_in_changes_between_members_as_percent_of_their_mean_size": 2.1}, "PBEsol against r²SCAN+rVV10": {"on_each_member's_sign": {"agree": 3, "disagree": 0}, "on_each_pair's_order": {"agree": 3, "disagree": 0}, "mean_difference": -19.1, "mean_absolute_difference_as_percent_of_the_mean_size": 5.1, "mean_absolute_difference_in_changes_between_members_as_percent_of_their_mean_size": 3.1}, "LDA against r²SCAN+rVV10": {"on_each_member's_sign": {"agree": 3, "disagree": 0}, "on_each_pair's_order": {"agree": 3, "disagree": 0}, "mean_difference": -2.93, "mean_absolute_difference_as_percent_of_the_mean_size": 0.8, "mean_absolute_difference_in_changes_between_members_as_percent_of_their_mean_size": 1.5}, "HSE06 against r²SCAN+rVV10": {"on_each_member's_sign": {"agree": 3, "disagree": 0}, "on_each_pair's_order": {"agree": 3, "disagree": 0}, "mean_difference": 8.57, "mean_absolute_difference_as_percent_of_the_mean_size": 2.3, "mean_absolute_difference_in_changes_between_members_as_percent_of_their_mean_size": 3.4}}}, {"quantity": "the barrier on the lowest free path found, in meV per formula unit", "methods_and_checks": ["DFT, from structures that the learned potential PET-MAD proposed. Each semilocal functional has its own relaxations, and any other method is a single point on those of r²SCAN+rVV10. A film is a bulk cell, strained from its own composition's stress-free wurtzite phase. A barrier is its top over the starting state, so it leaves out the larger climb from any lower structure on the way. On a free path the rows of atoms needn't reverse in step, so its barrier depends on the cell's size. The main method is r²SCAN+rVV10. The other methods have only the saddle that is highest in the main one. Barriers have no measured values. The nearest checks against measurements follow, for r²SCAN+rVV10. The steepest slope of a uniform reversal's energy against its polarisation, in stress-free cells, against alloy films' coercive fields: 4.0 times as large on 9 values (mark 50%). This missed our marks. In clamped AlScN it's 6 times. Films switch by nuclei and moving walls. That slope's relative changes, against those of coercive fields: the changes are 39% off; 12 of 14 go the right way. This met our marks."], "members": [{"member": "n = 0 (Ga48N48)", "r²SCAN+rVV10": 114.9, "r²SCAN": 109.5, "PBEsol": 107.8, "LDA": 115.0, "HSE06": 108.0}, {"member": "n = 4 (Ga40Zn4Hf4N48)", "note": "Its own record lists a doubt. ", "r²SCAN+rVV10": 99.6, "r²SCAN": 94.5, "PBEsol": 93.3, "LDA": 99.6, "HSE06": 93.0}, {"member": "n = 8 (Ga32Zn8Hf8N48)", "r²SCAN+rVV10": 80.3, "r²SCAN": 75.8, "PBEsol": 75.0, "LDA": 80.5, "HSE06": 73.8}], "agreement": {"margin": 2.0, "all methods": {"on_each_member's_sign": {"agree": 3, "disagree": 0}, "on_each_pair's_order": {"agree": 3, "disagree": 0}}, "r²SCAN against r²SCAN+rVV10": {"on_each_member's_sign": {"agree": 3, "disagree": 0}, "on_each_pair's_order": {"agree": 3, "disagree": 0}, "mean_difference": -5.0, "mean_absolute_difference_as_percent_of_the_mean_size": 5.1, "mean_absolute_difference_in_changes_between_members_as_percent_of_their_mean_size": 2.6}, "PBEsol against r²SCAN+rVV10": {"on_each_member's_sign": {"agree": 3, "disagree": 0}, "on_each_pair's_order": {"agree": 3, "disagree": 0}, "mean_difference": -6.23, "mean_absolute_difference_as_percent_of_the_mean_size": 6.3, "mean_absolute_difference_in_changes_between_members_as_percent_of_their_mean_size": 5.2}, "LDA against r²SCAN+rVV10": {"on_each_member's_sign": {"agree": 3, "disagree": 0}, "on_each_pair's_order": {"agree": 3, "disagree": 0}, "mean_difference": 0.1, "mean_absolute_difference_as_percent_of_the_mean_size": 0.1, "mean_absolute_difference_in_changes_between_members_as_percent_of_their_mean_size": 0.6}, "HSE06 against r²SCAN+rVV10": {"on_each_member's_sign": {"agree": 3, "disagree": 0}, "on_each_pair's_order": {"agree": 3, "disagree": 0}, "mean_difference": -6.67, "mean_absolute_difference_as_percent_of_the_mean_size": 6.8, "mean_absolute_difference_in_changes_between_members_as_percent_of_their_mean_size": 1.2}}}, {"quantity": "the polarisation that reverses by the layered hexagonal structure, in μC/cm²", "methods_and_checks": ["DFT, from structures that the learned potential PET-MAD proposed. Each semilocal functional has its own relaxations, and any other method is a single point on those of r²SCAN+rVV10. A film is a bulk cell, strained from its own composition's stress-free wurtzite phase. The nearest checks against measurements follow, for r²SCAN+rVV10. The polarisation, against the remanent one of AlScN, AlBN, AlYN, AlGdN, GaScN and ZnMgO films: 7% off on 15 values (mark 10%); the changes are 37% off; 6 of 6 go the right way. This met our marks."], "members": [{"member": "n = 0 (Ga48N48)", "r²SCAN+rVV10": 126.8, "r²SCAN": 126.2, "PBEsol": 126.3, "LDA": 128.9}, {"member": "n = 4 (Ga40Zn4Hf4N48)", "r²SCAN+rVV10": 119.0, "r²SCAN": 118.8, "PBEsol": 118.8, "LDA": 121.0}, {"member": "n = 8 (Ga32Zn8Hf8N48)", "r²SCAN+rVV10": 113.6, "r²SCAN": 113.8, "PBEsol": 113.6, "LDA": 115.4}], "agreement": {"margin": 0.3, "all methods": {"on_each_member's_sign": {"agree": 3, "disagree": 0}, "on_each_pair's_order": {"agree": 3, "disagree": 0}}, "r²SCAN against r²SCAN+rVV10": {"on_each_member's_sign": {"agree": 3, "disagree": 0}, "on_each_pair's_order": {"agree": 3, "disagree": 0}, "mean_difference": -0.2, "mean_absolute_difference_as_percent_of_the_mean_size": 0.3, "mean_absolute_difference_in_changes_between_members_as_percent_of_their_mean_size": 6.1}, "PBEsol against r²SCAN+rVV10": {"on_each_member's_sign": {"agree": 3, "disagree": 0}, "on_each_pair's_order": {"agree": 3, "disagree": 0}, "mean_difference": -0.233, "mean_absolute_difference_as_percent_of_the_mean_size": 0.2, "mean_absolute_difference_in_changes_between_members_as_percent_of_their_mean_size": 3.8}, "LDA against r²SCAN+rVV10": {"on_each_member's_sign": {"agree": 3, "disagree": 0}, "on_each_pair's_order": {"agree": 3, "disagree": 0}, "mean_difference": 1.97, "mean_absolute_difference_as_percent_of_the_mean_size": 1.6, "mean_absolute_difference_in_changes_between_members_as_percent_of_their_mean_size": 2.3}}}]}